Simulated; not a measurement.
{"formula": "Cs3LiTi7O16", "space_group": "P1", "property": "point defect", "of": {"defect": "Nb on Ti's site", "site": ["Ti", "1a", 0.285, 0.3971, 0.3735]}, "method": {"name": "HSE06 supercell at one k-point, with the atoms held where r²SCAN left them after a search in PBEsol, and corrected for its size", "program": "VASP 6.6.1, with our DFT code for the band gap and the permittivities, and pydefect 0.10.1 for the correction"}, "notes": ["Where Nb has a partly filled d or f shell, its levels are less sure, since its structures and spins come from semilocal functionals, and a hybrid too can misplace such a shell.", "Each charge's spin was chosen at a k-point that splits degenerate levels, and in PBEsol unless another came close there, so a higher one may be the true one. Only the nearest neighbours are listed, so longer bonds may be left out.", "The remaining notes are on the crystal's structure and ground state.", "In a wide-gap oxide of Ti, V, Nb, Ta, Mo or W, the gap in r²SCAN is typically 0 to 15% below the measured edge of absorption, by our tests."], "caution": "Some of these results are doubtful; see the notes after them.", "values": {"host_band_gap_eV": 4.56, "stable_charges": [1, 0, -1], "transition_levels": [{"charges": "+1/0", "above_valence_band_eV": 3.83, "below_conduction_band_eV": 0.73}, {"charges": "0/-1", "above_valence_band_eV": 4.31, "below_conduction_band_eV": 0.25}]}, "structure": {"cell": {"a": 7.06, "b": 7.089, "c": 8.819, "alpha": 103.73, "beta": 89.93, "gamma": 114.7}, "sites": [["Cs", "1a", 0, 0, 0], ["Cs", "1a", 0.311, 0.6888, 1.0077], ["Cs", "1a", 0.6946, 0.318, 1.0157], ["Li", "1a", 0.0445, 0.6405, 0.3747], ["Ti", "1a", -0.0431, 0.3567, 0.6179], ["Ti", "1a", 0.2035, 0.0981, 0.6194], ["Ti", "1a", 0.285, 0.3971, 0.3735], ["Ti", "1a", 0.449, 0.8498, 0.6183], ["Ti", "1a", 0.5464, 0.145, 0.3906], ["Ti", "1a", 0.7107, 0.6037, 0.6191], ["Ti", "1a", 0.803, 0.8811, 0.3741], ["O", "1a", 0.0545, 0.1639, 0.4429], ["O", "1a", 0.1521, 0.4391, 0.2325], ["O", "1a", 0.0967, 0.272, 0.752], ["O", "1a", 0.2063, 0.5736, 0.5653], ["O", "1a", 0.3134, 0.9241, 0.4522], ["O", "1a", 0.3347, 1.0096, 0.7559], ["O", "1a", 0.3989, 0.2137, 0.2563], ["O", "1a", 0.4502, 0.3349, 0.5756], ["O", "1a", 0.5532, 0.6628, 0.4389], ["O", "1a", 0.6023, 0.7772, 0.7509], ["O", "1a", 0.6567, 0.9834, 0.2566], ["O", "1a", 0.6967, 0.0887, 0.5751], ["O", "1a", 0.7976, 0.4111, 0.4523], ["O", "1a", 0.8911, 0.7357, 0.233], ["O", "1a", 0.8667, 0.5418, 0.7556], ["O", "1a", 0.9388, 0.8413, 0.565]], "relaxed_in": "r²SCAN", "starting_structure": "a guess, made by putting other elements into another crystal's structure, and relaxing or resizing it with learned potentials"}, "ground_state": {"method": "r²SCAN", "program": "our DFT code", "energy_above_hull_meV_per_atom": 0, "magnetic_order": "none"}, "notes_on_the_results": {"notes": ["Charges from +1 to −1 were calculated, in a supercell of 81 atoms whose images lie 10.3 Å apart. There, at one mean-value k-point, away from Γ, VASP relaxed 13 defect structures with PBEsol, and then, with r²SCAN, the best at each charge that the defect held. A relaxation stops, often at its first step in the second functional, once it is predicted to gain under 4 meV more in the first or 8 meV in the second, and that gain is counted. One that runs out of steps may have up to 50 meV left. The size correction (after Kumagai and Oba) uses a static permittivity of 9 to 55 by axis. Of three sites it is on the one that is lowest at a charge of +1, by 0.11 and 0.17 eV in PBEsol. Its other charges were started only there, and on another site its levels may differ. Of the seven sites that Ti has, only three were calculated.", "VASP then ran HSE06 on three of the defect's structures and on the perfect cell, with the atoms held. Those are the states that were stable in r²SCAN or might become so, with any other spin that lay lowest in PBEsol but that neither of the two could hold, and the hybrid hasn't tested any other charge. The valence-band top is the perfect cell's highest level, moved by r²SCAN's step from its k-point to the true top, and the gap of 4.6 eV is HSE06's by our DFT code.", "As the Fermi level rises through the gap, the defect's charge goes from +1 to 0, then −1. (+1/0) lies 3.83 eV above the valence-band top and 0.73 eV below the conduction-band bottom. (0/−1) lies 4.31 eV above the valence-band top and 0.25 eV below the conduction-band bottom.", "Counting from the valence-band top, the study from r²SCAN's energies, in the same gap, has (+1/0) at 3.80 eV; (0/−1) unsettled at 4.18 eV. That study's energy at a charge of 0 isn't plain r²SCAN's, whose self-interaction tends to spread a carrier. The trapped electron's energy is taken from its orbital, as calculated in the same structure without that carrier.", "At a charge of +1, it has 5 O at 1.81 to 2.10 Å, where Ti had 5 O at 1.71 to 2.08 Å. At a charge of 0, with one unpaired electron and 85% of the atoms' spin on one Ti, it has 5 O at 1.81 to 2.11 Å, where Ti had 5 O at 1.71 to 2.08 Å. At a charge of −1, it has 5 O at 1.81 to 2.16 Å, where Ti had 5 O at 1.71 to 2.08 Å, and lies 0.3 Å off the site.", "With self-interaction taken out, the study in r²SCAN traps an electron 0.76 eV from the conduction-band bottom, at a charge of 0. Methods can differ by half an eV or more on such a carrier, even on one structure.", "In the study in r²SCAN, the last electron at a charge of −1 is bound hardly more deeply, if at all, than one that traps itself in the perfect crystal, which gains 0.56 eV with its self-interaction avoided. So it may belong or pass to the host, and that charge may not be stable. In such a compound of Ti, HSE06's gap may be too wide as well as too narrow, and the levels' depths err with it.", "The remaining notes are on the crystal's structure and ground state.", "The crystal's relaxation moved far from the starting structure."], "on_the_method": {"known_error": "Twenty donors' levels were 0.13 eV from measured ones on average, but the eight deeper than 0.1 eV were 0.3 off and the worst 1.2."}}, "run_times": {"this_property": ["Our DFT code, r²SCAN single point (27 atoms, 24 k-points): 28 s on 4 vCPUs (Intel Xeon).", "Our DFT code, HSE06 single point with band energies (27 atoms, 18 k-points, bands at 4 k-points): 3.1 min on 16 vCPUs (Intel Xeon).", "Our DFT code, r²SCAN single point with band energies (27 atoms, 48 k-points, bands at 4 k-points): 10 s on 16 vCPUs (AMD EPYC).", "Our DFT code, r²SCAN DFPT Γ-point phonons, permittivity and Born charges with their ground state (27 atoms, 24 k-points, further k-points of its own for the field's response): 76 s on 16 vCPUs (AMD EPYC).", "pydefect, finite-size charge corrections, 22 runs: 2 to 5 s each on 4 vCPUs (AMD EPYC), summing to 79 s.", "Its runs, timed or not, include those on the perfect crystal, and the semilocal search for the defect's structures."]}}